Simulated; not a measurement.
{"material": "amorphous Si₅₇C₃₁N₁₂ at 2.736 g/cm³", "nominal_atomic_percent": {"C": 31.0, "N": 12.0, "Si": 57.0}, "how_its_cells_were_made": "Learned potentials (NEPs) cooled 6 melts of about 100 atoms (starting temperature 3800 to 4200 K) at 8.3 to 130 K/ps, at the stated density. Of several coolings of each, the amorphous one of lowest energy was annealed by the learned potential PET-MAD. The amorphous ones were 2 from NEP89 and 4 from the NEP fitted to PBEsol. VASP, in r²SCAN+rVV10 without spin, then relaxed each glass's atoms at 0 K. Springs hindered gas molecules from forming while it was hot. The density is an input. So fast a quench leaves far more dangling bonds than a real film has, and the composition may really crystallise or unmix.", "cell": "Number 4 of 6. One cell's values scatter about the glass's.", "atoms_in_the_cell": {"C": 31, "N": 12, "Si": 57}, "structure": {"method": "A learned potential's quench, last relaxed in r²SCAN+rVV10 by our DFT code.", "cubic_cell_side_angstrom": 10.913, "positions_angstrom": {"C": [[7.4, 6.97, 4.26], [9.6, 2.5, 5.13], [9.92, 0.49, 7.16], [0.1, 9.28, 9.02], [10.42, 6.28, 8.47], [2.16, 6.91, 10.15], [6.54, 4.78, 2.11], [0.35, 3.4, 7.26], [8.17, 8.08, 9.67], [0.5, 1.53, 9.99], [2.46, 9.99, 10.81], [1.38, 4.86, 4.2], [8.54, 3.73, 7.88], [9.81, 5.59, 5.7], [7.24, 5.44, 9.91], [9.17, 3.72, 0.36], [1.01, 9.76, 4.97], [0.2, 2.0, 4.77], [9.49, 8.48, 6.25], [8.96, 9.52, 3.36], [3.06, 2.61, 8.67], [1.42, 4.17, 10.31], [5.4, 3.98, 7.73], [10.51, 7.39, 3.53], [7.18, 4.2, 5.17], [0.65, 0.22, 2.08], [7.34, 6.43, 7.21], [5.74, 7.39, 0.88], [8.71, 6.79, 1.43], [4.75, 6.09, 3.88], [9.0, 10.4, 0.31]], "N": [[0.62, 5.75, 1.53], [4.82, 3.87, 10.69], [3.54, 3.3, 3.3], [2.97, 1.9, 0.69], [3.01, 3.27, 5.93], [0.55, 3.06, 1.92], [10.89, 8.29, 0.49], [3.34, 5.57, 1.73], [9.16, 1.45, 2.56], [2.61, 5.36, 7.98], [1.59, 0.61, 7.37], [9.44, 4.54, 3.06]], "Si": [[5.64, 7.66, 4.64], [3.3, 3.09, 10.39], [5.65, 9.77, 3.61], [8.48, 6.93, 5.83], [1.3, 8.58, 10.32], [1.21, 5.66, 9.09], [8.6, 7.65, 3.07], [10.3, 8.9, 4.53], [0.05, 1.76, 2.9], [0.26, 4.55, 2.72], [3.18, 9.38, 1.52], [8.44, 4.98, 1.68], [7.17, 9.25, 8.55], [0.24, 0.19, 8.56], [3.61, 6.52, 8.95], [8.36, 6.49, 8.78], [0.44, 6.35, 4.82], [5.07, 6.1, 1.92], [8.28, 1.53, 4.17], [10.07, 4.85, 7.36], [1.63, 0.71, 0.43], [9.6, 2.36, 7.0], [1.27, 2.81, 8.81], [9.63, 10.66, 1.97], [5.82, 10.36, 10.15], [8.08, 2.31, 1.05], [5.46, 4.95, 9.42], [10.8, 8.03, 7.61], [2.04, 5.67, 0.6], [4.05, 2.51, 4.76], [5.99, 7.85, 7.0], [4.05, 2.14, 2.07], [8.57, 10.08, 6.8], [0.03, 3.15, 0.23], [7.74, 0.6, 10.66], [5.79, 1.92, 7.53], [3.18, 5.01, 3.42], [1.3, 3.43, 5.53], [7.0, 4.6, 6.97], [3.74, 8.39, 7.62], [9.65, 9.0, 10.35], [0.56, 0.44, 5.96], [7.35, 7.01, 0.14], [7.72, 10.32, 4.55], [3.54, 3.94, 7.47], [5.49, 9.13, 1.3], [3.89, 0.39, 3.66], [3.68, 10.18, 9.3], [6.37, 2.5, 5.15], [6.47, 5.32, 3.92], [8.04, 3.72, 9.76], [10.54, 7.13, 1.66], [5.9, 3.3, 1.15], [1.69, 8.18, 6.1], [3.34, 0.99, 7.81], [9.02, 4.24, 4.7], [1.79, 10.21, 3.27]]}}, "density": {"method": "It's an input.", "g_per_cm3": 2.74}, "pressure": {"method": "The static pressure at that density, in r²SCAN+rVV10 by our DFT code.", "known_error": "It was within 1.5 GPa of VASP's in 19 films. It depends on the quench, and isn't a prediction of a deposited film's stress.", "gpa": -3.6}, "thermal_conductivity": {"method": "Calculated by the harmonic theory of Allen and Feldman, in r²SCAN+rVV10 without spin, by our plane-wave PAW DFT code. That relaxed the cell's atoms again at its volume, to 0.003 eV/Å, and found its force constants by perturbation theory, at 500 eV and the k-point (¼, ¼, ¼). They were interpolated to 4×4×4 wavevectors. The long-ranged forces of the Born charges are left out in this cell, where the filled and empty levels at that k-point, which may be a defect's, lie within 0.5 eV, and the levels there are smeared by 0.05 eV. A mode's diffusivity sums its couplings to the others by the heat flux, and we gave that sum's delta function a Gaussian's standard deviation of 1.6 meV, which is four spacings of the lower half of the modes. The modes have Bose–Einstein statistics, and the structure is frozen at every temperature. Anharmonicity, the long free paths of sound waves, any electrons' heat and a film's interfaces are left out.", "known_error": "It failed its check, and can read far too low. For 17 films of silicon nitride, silicon and carbon at room temperature, it gave a median 0.7 of the measured value, and 0.4 to 1.0 for eight in ten. It told them apart no better than one constant does. Hydrogenated silicon came out at a third of the measured value, and a bulk diamond-like carbon at under a tenth. Three carbon films read 0.8 to 1.5 at room temperature, and 0.4 to 0.9 at 100 K.", "cautions": ["Some of these results are doubtful; see the notes after them."], "at_300_k_w_per_m_k": 1.08, "along_x_y_and_z_at_300_k_w_per_m_k": [1.01, 1.03, 1.2], "by_temperature_w_per_m_k": {"100 K": 0.455, "150 K": 0.704, "200 K": 0.878, "250 K": 0.997, "300 K": 1.08, "400 K": 1.18, "500 K": 1.23, "600 K": 1.27}, "notes_on_the_results": {"cautions": ["In this cell, halving or doubling the Gaussian changes the value at 300 K by 10%.", "In this cell, halving or doubling the Gaussian changes the value at 100 K by 23%."]}}, "run_times": ["r²SCAN+rVV10 relaxation, perturbation theory and Allen–Feldman sums in our DFT code (100 atoms): 470 s on 16 vCPUs (AMD EPYC)."]}